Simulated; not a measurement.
{"formula": "Sc3MoO6", "space_group": "R-3", "property": "lattice thermal conductivity", "of": {"temperature_K": 300}, "method": {"name": "the phonons' Boltzmann equation with three-phonon, four-phonon and isotope scattering but none by spins, and wave-like tunnelling between branches, on forces from r²SCAN+U", "program": "Our DFT code, phono3py 4.13 and FourPhonon 1.3, with our own scripts for the force constants", "known_error": "In our test of r²SCAN near 300 K on 44 crystals that are bonded in three dimensions, it lay typically 13% above single crystals' measured values and 50% above polycrystals', and one in ten was off by a factor of 2. None of those was a metal or a magnet, or held hydrogen."}, "notes": ["The crystal is taken as perfectly ordered, and any mixing of its elements on one kind of site, as in a solid solution, would usually lower the conductivity, and greatly if their masses differ widely.", "The conductivity is a mean over directions, for the perfect lattice as it is at 0 K, whether or not that survives to this temperature.", "The force constants were fitted to the forces in 36 randomly displaced supercells, with Born charges found by perturbation theory in our DFT code with PBEsol+U, on the crystal as relaxed in that, with a U of 4.38 eV on Mo.", "The strongest bonds set the cubic forces' share, which says little of a loosely held atom.", "The carriers' medians are weighted by the heat that each mode carries, and that of the free path needn't be the product of the other two. These medians follow whichever modes still carry the heat, so more scattering can raise them.", "Branches are counted from the lowest at each wavevector.", "The phonons' mesh has 375 wavevectors, and a listed mode's share of the heat is that of all its equivalent wavevectors together. The modes nearest Γ also stand for the longer waves that the mesh misses, so their shares, and those of the lowest frequencies, depend on the mesh.", "Tunnelling between branches is in the conductivity, and is left out of the shares of the heat and of the medians.", "The grains' walls are taken to scatter every phonon.", "An element's sites are numbered in the order in which the structure lists them.", "The heat capacity and the diffusivity too are the vibrations' alone.", "Wavevectors q are in the reciprocal axes of the conventional cell.", "The remaining notes are on the crystal's structure and ground state.", "In r²SCAN+U, our DFT code puts Mo₂O₃, of which our lists have no measured sample, 0.2 eV per Mo below a mixture of Mo and MoO₂, with the metal at its fitted energy. VASP, whose U acts on other orbitals, puts it 0.1 eV above. So the energy of a reaction in which trivalent Mo changes its valence is unsure by a few tenths of an eV per Mo, which can bear on the energy above the hull.", "The gap in r²SCAN+U may be too narrow, but a U on Mo or W can also open a gap in a crystal that is really a metal.", "r²SCAN+U can choose the wrong magnetic order, or give one to a crystal that really has none."], "structure": {"cell": {"a": 8.915, "c": 10.51}, "sites": [["Sc", "18f", 0.0404, 0.2658, 0.2083], ["Mo", "3a", 0, 0, 0], ["Mo", "3b", 0, 0, 0.5], ["O", "18f", 0.0213, 0.218, 0.4005], ["O", "18f", 0.0273, 0.1875, 0.8674]], "relaxed_in": "r²SCAN+U (U = 2.7 eV on Mo)", "starting_structure": "a calculated one from the Alexandria database"}, "values": {"conductivity_W_per_m_K": 13, "conductivity_by_axis_W_per_m_K": {"a": 12, "b": 12, "c": 13}, "isotopically_pure_conductivity_W_per_m_K": 13, "conductivity_in_100_nm_grains_W_per_m_K": 7.4, "frequency_below_which_heat_is_carried_in_100_nm_grains_cm-1": {"50%": 107, "90%": 260}, "percent_of_heat_by_the_lowest_three_branches_in_100_nm_grains": 64, "lattice_thermal_diffusivity_mm2_per_s": 4.8, "isochoric_heat_capacity_MJ_per_m3_K": 2.62, "heat_carriers": {"median_free_path_nm": 64, "median_speed_km_per_s": 3.8, "median_lifetime_ps": 15, "percent_of_heat_capacity_that_carries_half_the_heat": 0.79}, "frequency_below_which_heat_is_carried_cm-1": {"50%": 83, "90%": 207}, "percent_of_heat_by_frequency_cm-1": {"0 to 50": 26, "50 to 100": 40, "100 to 150": 17, "150 to 200": 7, "200 to 250": 4, "250 to 300": 3, "over 300": 4}, "percent_of_heat_by_branch": {"1": 27, "2": 30, "3": 21, "4": 3, "5": 2, "6": 2, "7 to 60": 14}, "modes_that_carry_the_most_heat": [{"branch": 3, "at": "q = (1/5, 0, 0)", "equivalent_wavevectors": 6, "frequency_cm-1": 68, "speed_km_per_s": 7.7, "lifetime_ps": 21, "percent_of_heat": 5.7}, {"branch": 2, "at": "q = (1/5, 0, 0)", "equivalent_wavevectors": 6, "frequency_cm-1": 38, "speed_km_per_s": 4.3, "lifetime_ps": 54, "percent_of_heat": 4.6}, {"branch": 1, "at": "q = (1/5, 0, 0)", "equivalent_wavevectors": 6, "frequency_cm-1": 35, "speed_km_per_s": 4.0, "lifetime_ps": 57, "percent_of_heat": 4.1}, {"branch": 3, "at": "q = (0, 1/5, 1/5)", "equivalent_wavevectors": 6, "frequency_cm-1": 86, "speed_km_per_s": 7.7, "lifetime_ps": 17, "percent_of_heat": 3.7}, {"branch": 1, "at": "q = (0, 0, 1/5)", "equivalent_wavevectors": 2, "frequency_cm-1": 26, "speed_km_per_s": 4.0, "lifetime_ps": 170, "percent_of_heat": 3.1}, {"branch": 2, "at": "q = (0, 0, 1/5)", "equivalent_wavevectors": 2, "frequency_cm-1": 26, "speed_km_per_s": 4.0, "lifetime_ps": 170, "percent_of_heat": 3.1}, {"branch": 2, "at": "q = (1/5, 0, 1/5)", "equivalent_wavevectors": 6, "frequency_cm-1": 47, "speed_km_per_s": 4.3, "lifetime_ps": 42, "percent_of_heat": 2.8}, {"branch": 3, "at": "q = (1/5, 0, 1/5)", "equivalent_wavevectors": 6, "frequency_cm-1": 84, "speed_km_per_s": 7.5, "lifetime_ps": 14, "percent_of_heat": 2.7}], "heat_capacity_weighted_anharmonic_linewidth_percent_of_frequency": 1.2, "cubic_forces_at_classical_thermal_displacements_percent_of_harmonic": 15, "four_phonon_percent_of_heat_carrying_phonons_scattering": 3, "tunnelling_percent_of_conductivity": 5}, "ground_state": {"method": "r²SCAN+U", "program": "our DFT code", "energy_above_hull_meV_per_atom": 18, "magnetic_order": "antiferromagnetic"}, "notes_on_the_results": {"notes": ["The forces are those of the antiferromagnetic state that was calculated, at 0 K. Its spins then have less symmetry than the crystal, so the fit averages the force constants over their domains, and misses the harmonic forces by 0.2%. Heat that the spins carry is left out, and so is their scattering of phonons. That scattering would lower the lattice's part, above all where the spins are disordered. In our test at 300 K, MnF₂, MnO and MnTe, and NiO and Fe₂O₃ with a U, came out at 0.7 to 1.4 times their measured conductivities, but Cr₂O₃ at 3.4 times.", "The conductivity would be 3% higher without four-phonon scattering, and unchanged in the relaxation-time approximation.", "Our own correction for the longest sound waves, which phono3py's mesh samples poorly, gives 15% of the conductivity.", "Tunnelling isn't calculated again for the mean values without four-phonon scattering, with one isotope of each element and in grains, but is held at 0.58 W/(m K).", "By the fitted force constants, the lowest optical mode at Γ is 140 cm⁻¹, with 41% of its kinetic energy on Mo (32% on Mo1), 33% on Sc and 26% on O (15% on O2 and 11% on O1); and the lowest mode of the waves that double the cell, at q = (1/2, 0, 1/2), is 95 cm⁻¹, with 38% of its kinetic energy on Sc, 37% on Mo (37% on Mo2) and 25% on O (19% on O1).", "A separate calculation of its harmonic spectrum, by frozen waves, found no imaginary mode at its own wavevectors."]}, "run_times": {"this_property": ["Drawing of randomly displaced supercells: 3 s on 4 vCPUs (Intel Xeon).", "Our DFT code, r²SCAN+U single point, 40 runs (spin-polarised): from 24 s (120 atoms, 2 k-points) to 2.9 min (160 atoms, 2×2×2 k-mesh) on 16 vCPUs (AMD EPYC), summing to 49 min.", "Our DFT code, PBEsol+U single point (40 atoms, 3×3×3 k-mesh, spin-polarised): 39 s on 4 vCPUs (AMD EPYC).", "Our DFT code, PBEsol+U single point (40 atoms, 98 k-points, spin-polarised): 30 s on 16 vCPUs (AMD EPYC).", "Our DFT code, PBEsol+U relaxation (40 atoms, 3×3×3 k-mesh, spin-polarised, 5 steps): 21 s on 16 vCPUs (AMD EPYC).", "Our DFT code, PBEsol+U single point with band energies, 2 runs (40 atoms, 98 k-points, spin-polarised): 47 s (bands at 21 k-points) and 69 s (bands at 43 k-points) on 16 vCPUs (AMD EPYC).", "Our DFT code, PBEsol+U DFPT permittivity and Born charges with their ground state (40 atoms, 50 k-points, 144-point k-mesh for the field's response in a reduced basis, spin-polarised): 22 min on 32 vCPUs (Intel Xeon).", "phono3py and FourPhonon, phonon Boltzmann transport with three-phonon scattering and randomly sampled four-phonon processes, after a fit of force constants to given forces (20 atoms, 375 three-phonon q-points): 5.0 min on 16 vCPUs (Intel Xeon).", "Together these used 27 vCPU-hours."]}}